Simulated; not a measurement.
{"series": "The ions of MI5, in the gas", "what_changes": "the central atom, M", "about": "These values are gathered from the members' own records, and the series may have further members that aren't given here. A pair of members is compared in the methods that have both. The methods disagree on it if two put it in opposite orders, each by more than any stated margin, and it's otherwise too close to tell if one is within that margin. Signs are counted likewise. A percentage is null where the mean size is within the margin. Agreement between methods doesn't show that they're right.", "quantities": [{"quantity": "the vertical ionisation energy, in eV", "methods_and_checks": ["Single points in PySCF, in a triple-zeta basis with diffuse functions (quadruple zeta for CCSD(T)), on ωB97X-D3(BJ) structures, with a shared spin–orbit shift and, unless the value is vertical, zero-point energy. A member may never have been made. The check that follows covers only the members that are marked as within it. On 24 measured vertical ionisation energies of transition metals' compounds (d⁰ and d¹⁰ halides and oxides, metallocenes and two carbonyls), ωB97M-V is off by a mean of 0.22 eV (2.3%), which passes the limit of 5% that was set beforehand, as do its trends."], "members": [{"member": "NbI5", "note": "The spin–orbit shift, which is only rough for a transition metal's ions, is 0.30 eV for this value.", "ωB97M-V": 8.7, "PBE0-D3(BJ)": 8.36, "r²SCAN-D4": 8.19, "B2GP-PLYP-D3(BJ)": 8.46, "CCSD(T)": 8.51}, {"member": "TaI5", "note": "The spin–orbit shift, which is only rough for a transition metal's ions, is 0.30 eV for this value.", "ωB97M-V": 8.75, "PBE0-D3(BJ)": 8.38, "r²SCAN-D4": 8.18, "B2GP-PLYP-D3(BJ)": 8.51, "CCSD(T)": 8.56}, {"member": "MoI5", "ωB97M-V": 8.32, "PBE0-D3(BJ)": 7.88, "r²SCAN-D4": 7.71, "B2GP-PLYP-D3(BJ)": 7.8, "CCSD(T)": 7.99}, {"member": "WI5", "note": "ωB97M-V is 0.46 eV from CCSD(T) for this value, so the main value is unsure.", "ωB97M-V": 8.11, "PBE0-D3(BJ)": 7.7, "r²SCAN-D4": 7.47, "B2GP-PLYP-D3(BJ)": 7.33, "CCSD(T)": 7.66}, {"member": "ReI5", "note": "The spin–orbit shift, which is only rough for a transition metal's ions, is 0.32 eV for this value. In ωB97M-V, ReI5⁺ at the neutral's structure is a mixture of spins (⟨S²⟩ is 1.54, against 0.75 for a pure doublet), and no energy is corrected for that.", "ωB97M-V": 8.4, "PBE0-D3(BJ)": 8.04, "r²SCAN-D4": 7.82, "B2GP-PLYP-D3(BJ)": 8.23, "CCSD(T)": 8.11}], "agreement": {"margin": 0.05, "all methods": {"on_each_member's_sign": {"agree": 5, "disagree": 0}, "on_each_pair's_order": {"agree": 9, "disagree": 0, "too_close_to_tell": 1}}, "PBE0-D3(BJ) against ωB97M-V": {"on_each_member's_sign": {"agree": 5, "disagree": 0}, "on_each_pair's_order": {"agree": 9, "disagree": 0, "too_close_to_tell": 1}, "mean_difference": -0.384, "mean_absolute_difference_as_percent_of_the_mean_size": 4.5, "mean_absolute_difference_in_changes_between_members_as_percent_of_their_mean_size": 15.1}, "r²SCAN-D4 against ωB97M-V": {"on_each_member's_sign": {"agree": 5, "disagree": 0}, "on_each_pair's_order": {"agree": 9, "disagree": 0, "too_close_to_tell": 1}, "mean_difference": -0.582, "mean_absolute_difference_as_percent_of_the_mean_size": 6.9, "mean_absolute_difference_in_changes_between_members_as_percent_of_their_mean_size": 18.1}, "B2GP-PLYP-D3(BJ) against ωB97M-V": {"on_each_member's_sign": {"agree": 5, "disagree": 0}, "on_each_pair's_order": {"agree": 9, "disagree": 0, "too_close_to_tell": 1}, "mean_difference": -0.39, "mean_absolute_difference_as_percent_of_the_mean_size": 4.6, "mean_absolute_difference_in_changes_between_members_as_percent_of_their_mean_size": 90.4}, "CCSD(T) against ωB97M-V": {"on_each_member's_sign": {"agree": 5, "disagree": 0}, "on_each_pair's_order": {"agree": 9, "disagree": 0, "too_close_to_tell": 1}, "mean_difference": -0.29, "mean_absolute_difference_as_percent_of_the_mean_size": 3.4, "mean_absolute_difference_in_changes_between_members_as_percent_of_their_mean_size": 39.8}}}, {"quantity": "the adiabatic ionisation energy, in eV", "methods_and_checks": ["Single points in PySCF, in a triple-zeta basis with diffuse functions (quadruple zeta for CCSD(T)), on ωB97X-D3(BJ) structures, with a shared spin–orbit shift and, unless the value is vertical, zero-point energy. A member may never have been made. Each ion has the lowest form that any start reached. Other isomers weren't searched for, and may lie lower. The check that follows covers only the members that are marked as within it. On 23 measured adiabatic ionisation energies of transition metals' compounds (small oxides, carbonyls, Cp compounds and three monofluorides), ωB97M-V is off by a mean of 0.22 eV (2.9%), which passes the limit of 5% that was set beforehand, as do its trends."], "members": [{"member": "NbI5", "note": "NbI5⁺ has 1 new I–I contact at a bonding distance (3.00 Å). So this value isn't comparable with an intact ion's.", "ωB97M-V": 8.16, "PBE0-D3(BJ)": 8.02, "r²SCAN-D4": 8.01, "B2GP-PLYP-D3(BJ)": 7.99, "CCSD(T)": 8.08}, {"member": "TaI5", "note": "TaI5⁺ has 1 new I–I contact at a bonding distance (3.02 Å). So this value isn't comparable with an intact ion's.", "ωB97M-V": 8.25, "PBE0-D3(BJ)": 8.09, "r²SCAN-D4": 8.07, "B2GP-PLYP-D3(BJ)": 8.09, "CCSD(T)": 8.17}, {"member": "MoI5", "note": "MoI5⁺ has 1 new I–I contact at a bonding distance (2.98 Å). So this value isn't comparable with an intact ion's. The methods disagree on the form of MoI5⁺: another is lower in ωB97M-V, by up to 0.13 eV. In r²SCAN-D4 the adiabatic ionisation energy is above the vertical one, by up to 0.14 eV in electronic energy, which a method's own lowest structures and states couldn't give. These are single points on ωB97X-D3(BJ)'s, so at least one of the two values is poor there. Its own record has more doubts.", "ωB97M-V": 8.15, "PBE0-D3(BJ)": 7.96, "r²SCAN-D4": 7.9, "B2GP-PLYP-D3(BJ)": 7.95, "CCSD(T)": 8.07}, {"member": "WI5", "note": "ωB97M-V is 0.43 eV from CCSD(T) for this value, so the main value is unsure. With the spin–orbit shift, which the relaxation lacks, the relaxed WI5⁺ is 0.09 eV higher than at the neutral's structure, so it may not be the lowest form. Its own record has more doubts.", "ωB97M-V": 8.21, "PBE0-D3(BJ)": 7.81, "r²SCAN-D4": 7.64, "B2GP-PLYP-D3(BJ)": 7.41, "CCSD(T)": 7.78}, {"member": "ReI5", "note": "ReI5⁺ has 1 new I–I contact at a bonding distance (3.03 Å). So this value isn't comparable with an intact ion's. The methods disagree on the spin of ReI5⁺: the doublet is lower in r²SCAN-D4, by up to 0.03 eV. The relaxed ReI5⁺ is taken as the quartet in every method.", "ωB97M-V": 8.31, "PBE0-D3(BJ)": 8.13, "r²SCAN-D4": 8.09, "B2GP-PLYP-D3(BJ)": 8.12, "CCSD(T)": 8.24}], "agreement": {"margin": 0.05, "all methods": {"on_each_member's_sign": {"agree": 5, "disagree": 0}, "on_each_pair's_order": {"agree": 5, "disagree": 1, "too_close_to_tell": 4}}, "PBE0-D3(BJ) against ωB97M-V": {"on_each_member's_sign": {"agree": 5, "disagree": 0}, "on_each_pair's_order": {"agree": 5, "disagree": 1, "too_close_to_tell": 4}, "mean_difference": -0.214, "mean_absolute_difference_as_percent_of_the_mean_size": 2.6, "mean_absolute_difference_in_changes_between_members_as_percent_of_their_mean_size": 134.1}, "r²SCAN-D4 against ωB97M-V": {"on_each_member's_sign": {"agree": 5, "disagree": 0}, "on_each_pair's_order": {"agree": 5, "disagree": 1, "too_close_to_tell": 4}, "mean_difference": -0.274, "mean_absolute_difference_as_percent_of_the_mean_size": 3.3, "mean_absolute_difference_in_changes_between_members_as_percent_of_their_mean_size": 222.0}, "B2GP-PLYP-D3(BJ) against ωB97M-V": {"on_each_member's_sign": {"agree": 5, "disagree": 0}, "on_each_pair's_order": {"agree": 5, "disagree": 1, "too_close_to_tell": 4}, "mean_difference": -0.304, "mean_absolute_difference_as_percent_of_the_mean_size": 3.7, "mean_absolute_difference_in_changes_between_members_as_percent_of_their_mean_size": 319.5}, "CCSD(T) against ωB97M-V": {"on_each_member's_sign": {"agree": 5, "disagree": 0}, "on_each_pair's_order": {"agree": 6, "disagree": 1, "too_close_to_tell": 3}, "mean_difference": -0.148, "mean_absolute_difference_as_percent_of_the_mean_size": 1.8, "mean_absolute_difference_in_changes_between_members_as_percent_of_their_mean_size": 175.6}}}, {"quantity": "the adiabatic electron affinity, in eV", "methods_and_checks": ["Single points in PySCF, in a triple-zeta basis with diffuse functions (quadruple zeta for CCSD(T)), on ωB97X-D3(BJ) structures, with a shared spin–orbit shift and, unless the value is vertical, zero-point energy. A member may never have been made. Each ion has the lowest form that any start reached. Other isomers weren't searched for, and may lie lower. The check that follows covers only the members that are marked as within it. On 36 measured adiabatic electron affinities of transition metals' compounds (mostly oxides and carbonyls, with only two halides), ωB97M-V is off by a mean of 0.20 eV (9.8%), which passes the limit of 12% that was set beforehand, as do its trends."], "members": [{"member": "NbI5", "note": "ωB97M-V is 0.35 eV from CCSD(T) for this value, so the main value is unsure. In r²SCAN-D4 and CCSD(T) the adiabatic affinity is above the vertical detachment energy, by up to 0.14 eV in electronic energy, which a method's own lowest structures and states couldn't give. These are single points on ωB97X-D3(BJ)'s, so at least one of the two values is poor there.", "ωB97M-V": 3.86, "PBE0-D3(BJ)": 3.48, "r²SCAN-D4": 3.32, "B2GP-PLYP-D3(BJ)": 3.17, "CCSD(T)": 3.51}, {"member": "TaI5", "note": "In CCSD(T) the adiabatic affinity is above the vertical detachment energy, by up to 0.12 eV in electronic energy, which a method's own lowest structures and states couldn't give. These are single points on ωB97X-D3(BJ)'s, so at least one of the two values is poor there.", "ωB97M-V": 3.35, "PBE0-D3(BJ)": 3.0, "r²SCAN-D4": 2.88, "B2GP-PLYP-D3(BJ)": 2.8, "CCSD(T)": 3.08}, {"member": "MoI5", "note": "ωB97M-V is 0.37 eV from CCSD(T) for this value, so the main value is unsure. In r²SCAN-D4 the adiabatic affinity is above the vertical detachment energy, by up to 0.10 eV in electronic energy, which a method's own lowest structures and states couldn't give. These are single points on ωB97X-D3(BJ)'s, so at least one of the two values is poor there.", "ωB97M-V": 4.44, "PBE0-D3(BJ)": 4.07, "r²SCAN-D4": 3.92, "B2GP-PLYP-D3(BJ)": 3.68, "CCSD(T)": 4.07}, {"member": "WI5", "note": "In r²SCAN-D4 the adiabatic affinity is above the vertical detachment energy, by up to 0.13 eV in electronic energy, which a method's own lowest structures and states couldn't give. These are single points on ωB97X-D3(BJ)'s, so at least one of the two values is poor there.", "ωB97M-V": 3.98, "PBE0-D3(BJ)": 3.61, "r²SCAN-D4": 3.5, "B2GP-PLYP-D3(BJ)": 3.35, "CCSD(T)": 3.68}, {"member": "ReI5", "ωB97M-V": 4.09, "PBE0-D3(BJ)": 3.71, "r²SCAN-D4": 3.56, "B2GP-PLYP-D3(BJ)": 3.46, "CCSD(T)": 3.82}], "agreement": {"margin": 0.05, "all methods": {"on_each_member's_sign": {"agree": 5, "disagree": 0}, "on_each_pair's_order": {"agree": 10, "disagree": 0}}, "PBE0-D3(BJ) against ωB97M-V": {"on_each_member's_sign": {"agree": 5, "disagree": 0}, "on_each_pair's_order": {"agree": 10, "disagree": 0}, "mean_difference": -0.37, "mean_absolute_difference_as_percent_of_the_mean_size": 9.4, "mean_absolute_difference_in_changes_between_members_as_percent_of_their_mean_size": 2.9}, "r²SCAN-D4 against ωB97M-V": {"on_each_member's_sign": {"agree": 5, "disagree": 0}, "on_each_pair's_order": {"agree": 10, "disagree": 0}, "mean_difference": -0.508, "mean_absolute_difference_as_percent_of_the_mean_size": 12.9, "mean_absolute_difference_in_changes_between_members_as_percent_of_their_mean_size": 7.9}, "B2GP-PLYP-D3(BJ) against ωB97M-V": {"on_each_member's_sign": {"agree": 5, "disagree": 0}, "on_each_pair's_order": {"agree": 10, "disagree": 0}, "mean_difference": -0.652, "mean_absolute_difference_as_percent_of_the_mean_size": 16.5, "mean_absolute_difference_in_changes_between_members_as_percent_of_their_mean_size": 19.9}, "CCSD(T) against ωB97M-V": {"on_each_member's_sign": {"agree": 5, "disagree": 0}, "on_each_pair's_order": {"agree": 10, "disagree": 0}, "mean_difference": -0.312, "mean_absolute_difference_as_percent_of_the_mean_size": 7.9, "mean_absolute_difference_in_changes_between_members_as_percent_of_their_mean_size": 11.6}}}, {"quantity": "the peak of the total cross section for ionisation by electrons, in Å²", "methods_and_checks": ["The binary-encounter-Bethe (BEB) model, on PySCF's Hartree–Fock orbitals with its threshold moved to DFT's ionisation energy, or on G₀W₀'s levels from ωB97X-D3(BJ). Both have core potentials beyond Ne. On 1 measured peak cross section of a transition metal's compound, BEB on Hartree–Fock's levels is off by 0.30 Å² (2.0%), but that is too few to judge."], "members": [{"member": "NbI5", "BEB on Hartree–Fock's levels": 29.8, "BEB on G₀W₀'s levels": 33.9}, {"member": "TaI5", "BEB on Hartree–Fock's levels": 29.7, "BEB on G₀W₀'s levels": 33.6}, {"member": "MoI5", "BEB on Hartree–Fock's levels": 29.5, "BEB on G₀W₀'s levels": 34.6}, {"member": "WI5", "BEB on Hartree–Fock's levels": 29.9, "BEB on G₀W₀'s levels": 34.6}, {"member": "ReI5", "BEB on Hartree–Fock's levels": 29.9, "BEB on G₀W₀'s levels": 34.9}], "agreement": {"BEB on G₀W₀'s levels against BEB on Hartree–Fock's levels": {"on_each_member's_sign": {"agree": 5, "disagree": 0}, "on_each_pair's_order": {"agree": 6, "disagree": 2, "too_close_to_tell": 2}, "mean_difference": 4.56, "mean_absolute_difference_as_percent_of_the_mean_size": 15.3, "mean_absolute_difference_in_changes_between_members_as_percent_of_their_mean_size": 330.0}}}, {"quantity": "the mean static electronic polarisability, in Å³", "methods_and_checks": ["ωB97M-V without its VV10 term, in PySCF, with all electrons in x2c-TZVPPall and diffuse functions. The polarisability is the electronic part alone, from the dipole in small static fields. The check that follows covers only the members that are marked as within it. On 16 measured polarisabilities (of hydrides, halides, three metallocenes and OsO4), ωB97M-V is off by a mean of 0.31 Å³ (3.6%), which passes the limit of 6% that was set beforehand, as do its trends."], "members": [{"member": "NbI5", "ωB97M-V": 35.2}, {"member": "TaI5", "ωB97M-V": 34.1}, {"member": "MoI5", "ωB97M-V": 34.8}, {"member": "WI5", "ωB97M-V": 34.0}, {"member": "ReI5", "ωB97M-V": 34.9}]}]}